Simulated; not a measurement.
{"formula": "Ti3VN4", "space_group": "Cmmm", "property": "surface energy and work function", "of": {"face": "(2 0 1)", "termination": "Ti3VN4, with Ti3VN4 at 2.11 Å beneath it as cut"}, "method": {"name": "r²SCAN on a slab", "program": "dft", "known_error": "In our r²SCAN tests on four faces of Fe and Ni, work functions were 0.25 to 1.0 eV too low, and Fe's mean surface energy matched measurement; other magnets' are untested."}, "notes": ["The slab was started in the crystal's magnetic order, and no other was tried at the face.", "The surface stress is rough: in our test on one face of a metal, it went from 0.8 to 1.9 N/m with the mesh and the thickness.", "The moments are sizes, for each element's outermost atoms, however deep those lie. Each is within a sphere whose radius is about 0.4 of its atom's shortest bond, so a change in that bond at the face changes the value by that alone.", "The slab is bare and stoichiometric. A learned potential (PET-OMat) chose its cut and starting positions, from which r²SCAN relaxed it, with its middle held. A reconstruction may have been missed, and no other thickness was tried.", "The remaining notes are on the crystal's structure and ground state.", "r²SCAN can give a metal moments that are too large, or that the real one lacks, and can choose the wrong order."], "values": {"surface_energy_J_per_m2": 1.49, "work_function_eV": 2.89, "tensile_surface_stress_averaged_over_directions_N_per_m": 4.4, "outer_atoms_move_out_from_slab_middle_A": {"N": 0.05, "Ti": -0.11, "V": -0.13}, "moment_within_spheres_of_topmost_atoms_μB": {"V": 1.36}, "their_moment_within_spheres_in_the_crystal_μB": {"V": 1.44}}, "structure": {"cell": {"a": 5.97, "b": 8.435, "c": 2.982}, "sites": [["Ti", "2a", 0, 0, 0], ["Ti", "4f", 0.25, 0.25, 0.5], ["V", "2b", 0.5, 0, 0], ["N", "4h", 0.2469, 0, 0.5], ["N", "4i", 0, 0.2493, 0]], "relaxed_in": "r²SCAN", "starting_structure": "a calculated one from the Alexandria database", "slab": {"atoms": 48, "thickness_A": 12.7, "surface_cell": {"a": 5.97, "b": 5.97, "gamma": 90.0}}}, "ground_state": {"method": "r²SCAN", "program": "dft", "energy_above_hull_meV_per_atom": 10, "magnetic_order": "antiferromagnetic"}, "notes_on_the_results": {"notes": ["The cut breaks 25.3 Ti–Ti (2.98 Å), 16.9 Ti–N (2.10 to 2.11 Å), 16.9 Ti–V (2.98 Å), 5.6 V–N (2.12 Å) and 2.8 V–V (2.98 Å) bonds per nm², for the two new faces together."]}, "run_times": {"this_property": ["The learned potential PET-OMat, first guess at the structure, which DFT may not use (16 atoms): 8 s on 4 vCPUs (Intel Xeon).", "The learned potential PET-OMat, screening and relaxations of candidate slabs, 3 runs (at most 96 atoms): from 35 s (1 face) to 79 s (13 faces) on 16 vCPUs, summing to 2.7 min.", "r²SCAN relaxation in a fixed cell, 4 runs (48 atoms, 49 k-points, spin-polarised, cell with vacuum): from 91 s to 4.7 min (both of those: 6 steps) on 16 vCPUs (AMD EPYC), summing to 11 min.", "r²SCAN single point, 7 runs (spin-polarised): from 50 s (16 atoms, 1,600 k-points) to 5.0 min (48 atoms, 100 k-points, cell with vacuum) on 16 vCPUs (AMD EPYC), summing to 17 min.", "Together these used 8.2 vCPU-hours.", "These runs were for 4 cuts of its faces together."]}}